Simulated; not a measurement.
{"material": "AlN with Zn on 16.7% of the cation sites and Zr on 16.7% of the cation sites, as a (0001) film at 0% biaxial strain", "series": ["AlN with 8 X on cation sites and 8 Zr on cation sites, in a cell of 48 formula units, as a film at 0% strain: the element X changes", "AlN with 8 Zn on cation sites and 8 X on cation sites, in a cell of 48 formula units, as a film at 0% strain: the element X changes", "AlN with n Zn on cation sites and n Zr on cation sites, in a cell of 48 formula units, as a film at 0% strain: the number n changes", "AlN with 8 Zn on cation sites and 8 Zr on cation sites, in a cell of 48 formula units, as a film: the strain changes"], "method": "Plane-wave PAW DFT in our DFT code, with static nuclei, in a neutral periodic cell of 48 formula units, Al32Zn8Zr8N48. Structures were searched with the learned potential PET-MAD, which also proposed the steps, and relaxed on r²SCAN+rVV10's forces at the k-point (¼, ¼, ¼). Values in r²SCAN, PBEsol and LDA are each relaxed again in that functional, on its own lattice, and HSE06's are single points on the r²SCAN+rVV10 structures. Energies, gaps and charges are taken on four k-points that include Γ, after a search for lower electronic states, which also tries spin in the main method, and in the others if the gap is narrow. A gap is between the last filled and the first empty level there, a defect's included. The smooth cutoff is centred at 570 eV, or 510 eV in HSE06. The film is a bulk cell with no surfaces, whose plane is held at this strain from the same composition's stress-free wurtzite phase (positive is tensile). Its height is free. The cations are in one fixed quasi-random arrangement. Coordinations are Hoppe's effective ones, with their weighted bond lengths. The layered structure is the wurtzite's own cell, relaxed with each column's mean buckling held at zero, so it needn't be a minimum. Two cells' levels are lined up by the mean electrostatic potential at their N atoms. There is no vibrational, surface or interface energy.", "known_errors": ["The checks against measurements give mean differences, for r²SCAN+rVV10 unless another method is named. Our marks were set beforehand. A value's is in brackets, and changes between compositions or stresses have to be within 50% of their size, with 80% going the right way.", "The lattice constant a, against AlScN and GaScN films: 0.8% off on 13 values (mark 1%); the changes are 31% off; 9 of 9 go the right way. This met our marks.", "The ratio c/a, against AlScN, AlBN, GaScN and ZnMgO films: 0.9% off on 20 values (mark 1.5%); the changes are 33% off; 12 of 12 go the right way. This met our marks.", "The HSE06 gap, against AlScN, AlBN, AlYN and ZnMgO films: 12% off on 13 values (mark 10%); the changes are 39% off; 7 of 8 go the right way. This missed our marks.", "The dopant's share past which rock salt is lower than wurtzite, against where it first appears in films: 33% off on 4 values (mark 25%). This missed our marks. It's 49% against 35 to 40% in AlScN, 37% against 58% in ZnMgO, and 19% against 30% in AlCrN.", "Other dopants weren't checked, nor the effects of vacancies or strain.", "VASP's r²SCAN+rVV10 differs by 1% on 7 energies (of 339 meV per formula unit on average).", "In undoped crystals, on 33 energies (of 350 meV per formula unit on average), the differences from the RPA are 3% for r²SCAN+rVV10, 5% for r²SCAN, 9% for PBEsol, 6% for LDA and 4% for HSE06.", "A doped cell's stress-free phases are searched twice, the second time harder. So a lower form may remain.", "Another quasi-random arrangement of the dopants changed 36 energies between phases by 5% on average, and 27 meV per formula unit at most."], "energy_over_the_wurtzite_phase_meV_per_formula_unit": {"layered hexagonal (held flat)": {"r²SCAN+rVV10": 312.3, "r²SCAN": 316.9, "PBEsol": 276.5, "LDA": 282.8, "HSE06": 310.2, "methods_agree_on_the_sign": "yes"}}, "lowest_of_these": {"r²SCAN+rVV10": "wurtzite", "r²SCAN": "wurtzite", "PBEsol": "wurtzite", "LDA": "wurtzite", "HSE06": "wurtzite"}, "changes": {"from": "AlN with Zn on 16.7% of the cation sites and Zr on 16.7% of the cation sites, stress-free", "the layered hexagonal (held flat) phase's energy over the wurtzite phase's, in meV per formula unit": {"r²SCAN+rVV10": 144.4, "r²SCAN": 139.5, "PBEsol": 142.9, "LDA": 149.9, "HSE06": 148.0, "methods_agree_on_the_sign": "yes"}, "the wurtzite phase's gap, in eV": {"r²SCAN+rVV10": 0.0, "r²SCAN": 0.0, "PBEsol": 0.0, "LDA": 0.0, "HSE06": 0.0, "methods_agree_on_the_sign": "too close to tell"}, "the wurtzite phase's last filled and first empty levels, in eV": {"HSE06": [0.0, 0.0]}}, "phases": {"wurtzite": {"search": "PET-MAD relaxed 17 starts, of which 17 kept this phase, and r²SCAN+rVV10 refined 1.", "r²SCAN+rVV10": {"a_A": 3.221, "c_A": 5.06, "c_over_a": 1.571, "mean_u": 0.3875, "least_and_most_buckling_of_a_column_A": [0.34, 0.67], "volume_per_cation_site_A3": 22.73, "by_element": {"Al": {"coordination": 3.9, "bond_A": 1.899, "bader_charge_e": 2.5}, "Zn": {"coordination": 3.9, "bond_A": 2.037, "bader_charge_e": 1.09}, "Zr": {"coordination": 4.0, "bond_A": 2.064, "bader_charge_e": 2.29}, "N": {"coordination": 3.8, "bond_A": 1.938, "bader_charge_e": -2.23}}, "mean_stress_in_the_plane_GPa": 0.0}, "r²SCAN": {"a_A": 3.225, "c_A": 5.072}, "PBEsol": {"a_A": 3.225, "c_A": 5.055}, "LDA": {"a_A": 3.2, "c_A": 5.01}, "gap_eV": {"r²SCAN+rVV10": 2.16, "r²SCAN": 2.18, "PBEsol": 1.83, "LDA": 1.78, "HSE06": 2.98}}, "layered hexagonal (held flat)": {"r²SCAN+rVV10": {"a_A": 3.221, "c_A": 4.643, "c_over_a": 1.442, "mean_u": 0.5, "least_and_most_buckling_of_a_column_A": [0.0, 0.0], "volume_per_cation_site_A3": 20.85, "by_element": {"Al": {"coordination": 3.4, "bond_A": 1.84, "bader_charge_e": 2.52}, "Zn": {"coordination": 3.3, "bond_A": 1.94, "bader_charge_e": 1.11}, "Zr": {"coordination": 4.1, "bond_A": 2.042, "bader_charge_e": 2.29}, "N": {"coordination": 3.4, "bond_A": 1.879, "bader_charge_e": -2.24}}, "mean_stress_in_the_plane_GPa": -23.6}, "r²SCAN": {"a_A": 3.225, "c_A": 4.665}, "PBEsol": {"a_A": 3.225, "c_A": 4.625}, "LDA": {"a_A": 3.2, "c_A": 4.577}, "gap_eV": {"r²SCAN+rVV10": 1.08, "r²SCAN": 1.13, "PBEsol": 0.73, "LDA": 0.63, "HSE06": 1.91}, "last_filled_and_first_empty_levels'_shifts_from_the_wurtzite_phase_eV": {"HSE06": [0.56, -0.51]}}}, "r²SCAN+rVV10_structure_of_the_wurtzite_phase": {"cell_A": [[9.662, 0.0, 0.0], [0.0, 11.156, 0.0], [0.0, 0.0, 10.12]], "fractional_positions": {"Al": "0.9923 0.0099 0.9997; 0.1647 0.2417 0.0016; 0.0021 0.1616 0.2506; 0.9932 0.0069 0.5022; 0.1612 0.2466 0.5037; 0.9984 0.1691 0.7501; 0.1679 0.4084 0.7489; 0.9995 0.6754 0.2601; 0.1628 0.9303 0.2504; 0.9960 0.4976 0.5161; 0.9866 0.6679 0.7477; 0.1636 0.9358 0.7527; 0.3300 0.1658 0.2549; 0.5040 0.4020 0.2506; 0.5057 0.2435 0.5057; 0.3370 0.4916 0.0030; 0.5053 0.7547 0.9906; 0.5018 0.9284 0.2563; 0.5116 0.7570 0.5075; 0.4992 0.9167 0.7484; 0.8310 0.2392 0.9943; 0.6667 0.1573 0.2550; 0.6689 0.9978 0.5006; 0.8327 0.2442 0.5067; 0.6701 0.1594 0.7436; 0.8256 0.4107 0.7479; 0.6594 0.4996 0.9909; 0.8357 0.9255 0.2552; 0.6716 0.4997 0.5116; 0.8315 0.7555 0.5053; 0.6686 0.6686 0.7538; 0.8332 0.9208 0.7510", "Zn": "0.1654 0.4052 0.2542; 0.3403 0.9988 0.0044; 0.3406 0.0089 0.4995; 0.3310 0.1602 0.7426; 0.5032 0.4128 0.7466; 0.3428 0.6661 0.7566; 0.6675 0.9912 0.0004; 0.8242 0.7632 0.9995", "Zr": "0.9990 0.4947 0.9873; 0.1578 0.7640 0.9759; 0.1719 0.7629 0.5145; 0.5002 0.2424 0.9856; 0.3329 0.6692 0.2253; 0.3364 0.4914 0.4961; 0.8370 0.4084 0.2530; 0.6718 0.6713 0.2418", "N": "0.9973 0.0034 0.1901; 0.1624 0.2378 0.1887; 0.9952 0.1685 0.4391; 0.1488 0.4135 0.4532; 0.9967 0.0066 0.6885; 0.1527 0.2524 0.6878; 0.9979 0.1730 0.9397; 0.1803 0.4073 0.9397; 0.9987 0.5165 0.1929; 0.1516 0.7629 0.1948; 0.9954 0.6627 0.4516; 0.1493 0.9258 0.4362; 0.9965 0.4984 0.7072; 0.1528 0.7594 0.7210; 0.9867 0.6649 0.9317; 0.1544 0.9384 0.9378; 0.3331 0.0011 0.2099; 0.5040 0.2412 0.1983; 0.3326 0.1872 0.4402; 0.5230 0.4087 0.4383; 0.3321 0.9844 0.6920; 0.5122 0.2419 0.6899; 0.3205 0.1670 0.9441; 0.4982 0.4241 0.9481; 0.3447 0.4863 0.1970; 0.5049 0.7688 0.1824; 0.3484 0.6746 0.4371; 0.5146 0.9112 0.4399; 0.3214 0.4974 0.6930; 0.5115 0.7511 0.6913; 0.3389 0.6603 0.9778; 0.4988 0.9071 0.9317; 0.6692 0.9988 0.2046; 0.8329 0.2352 0.1862; 0.6713 0.1643 0.4431; 0.8346 0.4150 0.4571; 0.6685 0.9971 0.6874; 0.8332 0.2487 0.6918; 0.6796 0.1618 0.9288; 0.8167 0.4058 0.9424; 0.6602 0.4901 0.1840; 0.8462 0.7616 0.2059; 0.6712 0.6642 0.4480; 0.8359 0.9176 0.4451; 0.6783 0.5075 0.6942; 0.8308 0.7535 0.6915; 0.6599 0.6614 0.9457; 0.8462 0.9243 0.9333"}}, "run_times": ["one phase's search with PET-MAD, and its r²SCAN+rVV10 relaxations in our DFT code, 2 runs (96 atoms): 192 to 258 s each on 8 vCPUs (AMD EPYC).", "one phase's r²SCAN+rVV10 relaxations in our DFT code as a clamped film, with starts and steps from PET-MAD (96 atoms): 211 s on 8 vCPUs (AMD EPYC).", "one route's r²SCAN+rVV10 relaxations and elastic bands in our DFT code, with starts and steps from PET-MAD (96 atoms): 626 s on 8 vCPUs (AMD EPYC 9755).", "r²SCAN+rVV10 single points in our DFT code, with a search for lower electronic states and Bader charges (96 atoms): 623 s on 8 vCPUs (AMD EPYC 9755).", "the phases, bands and saddle relaxed again in r²SCAN, in our DFT code, with steps from PET-MAD (96 atoms): 677 s on 8 vCPUs (AMD EPYC 9755).", "r²SCAN single points in our DFT code, with a search for lower electronic states (96 atoms): 203 s on 8 vCPUs (AMD EPYC 9755).", "the phases, bands and saddle relaxed again in PBEsol, in our DFT code, with steps from PET-MAD (96 atoms): 390 s on 8 vCPUs (AMD EPYC 9755).", "PBEsol single points in our DFT code, with a search for lower electronic states (96 atoms): 51 s on 8 vCPUs (AMD EPYC 9755).", "the phases, bands and saddle relaxed again in LDA, in our DFT code, with steps from PET-MAD (96 atoms): 559 s on 8 vCPUs (AMD EPYC 9755).", "LDA single points in our DFT code, with a search for lower electronic states (96 atoms): 200 s on 8 vCPUs (AMD EPYC 9755).", "HSE06 single points in our DFT code, with a search for lower electronic states (96 atoms): 55 s on one H100."]}